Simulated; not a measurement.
{"formula": "C6H16Br2GeP2", "space_group": "C2/c", "property": "spin–orbit splittings at the band edges", "method": {"name": "r²SCAN with spin–orbit coupling", "program": "dft", "known_error": "In our tests on 11 semiconductors with no atom heavier than tellurium, r²SCAN's split-off energies were typically 5% under the measured ones (in Carrier and Wei, arXiv:cond-mat/0403409), while its gaps are usually too narrow, and its spin splittings have had only one test against measurement (Sakano et al., arXiv:1205.3005)."}, "notes": ["The bands, and so the gap, were made self-consistent with spin–orbit coupling, with no atom moved.", "The crystal has an inversion, which with time reversal keeps every level twofold, so no band's spins are split.", "Coordinates of k are in the reciprocal axes of the conventional cell.", "The remaining notes are on the crystal's structure and ground state.", "In a crystal of molecules, the gap in r²SCAN+rVV10 was typically 35 to 45% narrower than by G₀W₀ in our tests."], "structure": {"cell": {"a": 9.603, "b": 10.838, "c": 12.281, "beta": 110.15}, "sites": [["Ge", "4e", 0, 0.0194, 0.25], ["C", "8f", 0.0323, 0.2195, 0.0239], ["C", "8f", 0.0783, 0.3321, 0.2473], ["C", "8f", 0.1915, 0.3177, 0.7925], ["P", "8f", 0.1111, 0.1913, 0.1777], ["H", "8f", 0.049, 0.1382, 0.9774], ["H", "8f", 0.0856, 0.2394, 0.5004], ["H", "8f", 0.0894, 0.2993, 0.0044], ["H", "8f", 0.0957, 0.4108, 0.1974], ["H", "8f", 0.1338, 0.3341, 0.7005], ["H", "8f", 0.1617, 0.3368, 0.3345], ["H", "8f", 0.1551, 0.2307, 0.819], ["H", "8f", 0.1696, 0.3932, 0.8434], ["Br", "8f", 0.2481, 0.0364, 0.4455]], "relaxed_in": "r²SCAN+rVV10", "starting_structure": "a measured one from the Crystallography Open Database"}, "values": {"r²SCAN_gap_without_the_coupling_eV": 3.72, "r²SCAN_gap_with_the_coupling_eV": 3.7, "valence_top_at": "near k = (0.08, 0, 0.33)", "conduction_bottom_at": "near k = (0.33, 0, 0.17)", "valence_spin_splitting_meV": 0, "valence_spin_splitting_coefficient_α_eV_Å": 0, "conduction_spin_splitting_meV": 0, "conduction_spin_splitting_coefficient_α_eV_Å": 0}, "ground_state": {"method": "r²SCAN+rVV10", "program": "dft", "energy_above_hull_meV_per_atom": 23, "magnetic_order": "none"}, "notes_on_the_results": {"notes": ["Without the coupling, neither edge is a threefold level that lies clear of the other bands, so no split-off energy is given."]}, "run_times": {"this_property": ["r²SCAN single point, 2 runs (54 atoms): 8 s (18 k-points) and 12 s (75 k-points) on 16 vCPUs (AMD EPYC).", "r²SCAN single point with band energies, 3 runs (54 atoms, 18 k-points): from 11 s (bands at 27 k-points) to 17 s (bands at 53 k-points) on 16 vCPUs (AMD EPYC), summing to 39 s.", "r²SCAN+SOC single point with band energies (54 atoms, 18 k-points, with a search for the band edges over many further k-points): 42 s on 16 vCPUs (Intel Xeon).", "Together these used 27 vCPU-minutes."]}}